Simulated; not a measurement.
{"formula": "Na4CeTb3S8", "space_group": "R-3m", "property": "relaxed structure and formation energy", "method": {"name": "r²SCAN", "program": "our DFT code", "known_error": "On compounds of trivalent lanthanides with 4f in the core in our tests, it missed measured volumes by 1.5% and five formation enthalpies by 0.1 eV per atom on average. Its competing phases and elements may have used any of our builds. Put on one zero, their energies agreed within 0.13 meV per atom in nine of ten, but about one magnetic run in fifty ended in another state."}, "notes": ["A learned potential took the relaxation's first steps, and DFT finished it. No distortion of lower symmetry was looked for, except any that an order of spins or orbitals brings, so the crystal may be unstable against one.", "The hull is built from a list of measured and predicted phases of these elements, in the same method. Most of those were relaxed by a learned potential and then loosely by DFT, which in a few left the potential's cell as it was.", "A label such as Na1 counts that element's sites, in the structure's order.", "The formation energy is relative to bcc Na, fcc Ce, hcp Tb (taken without spin, though weak 5d moments would lower that metal by about 20 meV per atom in r²SCAN with 4f frozen) and orthorhombic S₈.", "Our list of phases has no other structure of this formula, so none was compared.", "Tb is calculated as trivalent, with its 4f electrons held in the core, so their moment and levels are left out. Its PAW file is pslibrary's, regenerated with an added f projector that was set by agreement with VASP.", "Holding 4f in the core leaves false steps in formation energy from one lanthanide to the next. The energy above the hull mostly cancels these steps. r²SCAN leaves the 4f electron of trivalent Ce at the Fermi level, which can make an insulator a metal. A partly filled 4f shell has several states in r²SCAN, and a calculation can end in one that is up to 0.1 eV per atom above the lowest. A frozen 4f shell overstates the lanthanides' contraction. In our r²SCAN tests against measured cells, insulators' volumes were typically 2% too large with Pr or Nd and 1 to 2% too small with Dy to Tm, against 0.5% too large with Y, La or Lu.", "Beside the open 4f shell of trivalent Ce, Eu or Yb, the gap in r²SCAN usually opens at the 4f levels, and was 4 to 8 times too narrow in our tests on five oxides.", "r²SCAN can choose the wrong magnetic order, or give one to a crystal that really has none.", "The moment on Ce is the spin alone, without the orbital moment, which opposes the spin and is usually larger."], "caution": "Some of these results are doubtful; see the notes after them.", "structure": {"cell": {"a": 8.071, "c": 19.87}, "sites": [["Na", "3a", 0, 0, 0], ["Na", "9e", 0.5, 0, 0], ["Ce", "3b", 0, 0, 0.5], ["Tb", "9d", 0.5, 0, 0.5], ["S", "6c", 0, 0, 0.2427], ["S", "18h", 0.1627, 0.8373, 0.0896]], "relaxed_in": "r²SCAN", "before_relaxation": {"source": "a calculated one from the Alexandria database", "space_group": "R-3m", "cell": {"a": 8.08, "c": 20.024}, "sites": [["Na", "3a", 0, 0, 0], ["Na", "9e", 0.5, 0, 0], ["Ce", "3b", 0, 0, 0.5], ["Tb", "9d", 0.5, 0, 0.5], ["S", "6c", 0, 0, 0.2424], ["S", "18h", 0.1636, 0.8364, 0.0902]]}}, "values": {"formation_energy_eV_per_atom": -2.126, "energy_above_hull_meV_per_atom": 4, "band_gap_eV": 0.68, "density_g_per_cm3": 4.29, "volume_Å3_per_atom": 23.35, "magnetic_order_without_the_4f_moments_of_Tb": "ferromagnetic", "kind_of_order_is_decided_in_this_method": false, "net_moment_without_the_4f_moments_of_Tb_μB_per_formula_unit": 1.0, "dimensions_of_bonding": 3, "is_polar": false, "nearest_neighbours_Å": {"Tb–S": 2.76, "Ce–S": 2.83, "Na–S": 2.89}, "neighbours": {"Na1": "6 S at 2.89 Å [NaS₆ octahedron, angles 86 to 94°]", "Na2": "6 S (2 at 2.94 and 4 at 2.96 Å) [NaS₆ octahedron, angles 86 to 94°]", "Ce": "6 S at 2.83 Å [CeS₆ octahedron, angles 86 to 94°]", "Tb": "6 S (4 at 2.76 and 2 at 2.78 Å) [TbS₆ octahedron, angles 87 to 93°]", "S1": "3 Tb at 2.78 Å and 3 Na at 2.94 Å", "S2": "2 Tb at 2.76 Å, 1 Ce at 2.83 Å and 3 Na (1 at 2.89 and 2 at 2.96 Å)"}, "lowest_mixture_of_other_formulas": [{"formula": "NaTbS2", "space_group": "R-3m", "share_of_atoms": 0.75, "formation_energy_eV_per_atom": -2.143, "structure_is_from": "the Materials Project"}, {"formula": "NaCeS2", "space_group": "R-3m", "share_of_atoms": 0.25, "formation_energy_eV_per_atom": -2.094, "structure_is_from": "the Materials Project"}], "energy_above_that_mixture_meV_per_atom": 4}, "notes_on_the_results": {"notes": ["Another state ties with parallel spins, which are shown by convention.", "Through its 6 S, Na1 shares edges with 6 Na and 6 Tb, and corners with 6 Ce. Through its 6 S, Na2 shares edges with 6 Na, 2 Ce and 4 Tb, and corners with 6 Tb. Through its 6 S, Ce shares edges with 6 Na and 6 Tb, and corners with 6 Na. Through its 6 S, Tb shares edges with 6 Na, 2 Ce and 4 Tb, and corners with 6 Na.", "The magnetic order is undecided, since the lowest states are too close to rank with confidence. The spins lie 8.1 Å or more apart and hardly couple, so they would be paramagnetic at all but the lowest temperatures.", "Whether the band gap is direct is left open, since the calculated cell is nearly 4 copies of a smaller one, whose bands it folds together."]}, "run_times": {"relaxation_and_ground_state": ["The learned potential PET-OMat, first guess at the structure, which DFT may not use (16 atoms): 11 s on 4 vCPUs (AMD EPYC).", "Our DFT code, r²SCAN single point, 3 runs (16 atoms, 3×3×3 k-mesh): from 4 s (light settings) to 13 s (spin-polarised) on 4 vCPUs (AMD EPYC), summing to 25 s.", "Our DFT code, r²SCAN single point (32 atoms, 32 k-points, spin-polarised, light settings): 12 s on 16 vCPUs (AMD EPYC).", "Our DFT code, r²SCAN relaxation (16 atoms, 4×4×4 k-mesh, spin-polarised, 6 steps): 32 s on 16 vCPUs (AMD EPYC).", "Our DFT code, r²SCAN single point, 5 runs (spin-polarised): from 9 s (32 atoms, 25 k-points, light settings) to 21 s (32 atoms, 64 k-points) on 16 vCPUs (AMD EPYC), summing to 73 s.", "Our DFT code, r²SCAN single point, 2 runs (16 atoms, spin-polarised, light settings): 13 s (50 k-points) and 14 s (4×4×4 k-mesh) on 4 vCPUs (AMD EPYC).", "Our DFT code, r²SCAN single point with band energies, 2 runs (16 atoms, 128 k-points, spin-polarised): 14 s (bands at 28 k-points) and 37 s (bands at 60 k-points) on 16 vCPUs.", "Together these used 49 vCPU-minutes."]}}